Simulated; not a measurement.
{"formula": "AgZnSb", "space_group": "Aem2", "property": "optical response and colour of a metal", "method": {"name": "r²SCAN", "program": "dft", "known_error": "In our tests on 21 metals, its reflectance near 633 nm missed the measured one by 4 percentage points in the median, but by 19 to 28 in copper, TiN and AuAl₂, and in an earlier test by 38 in VN."}, "notes": ["The spectrum is that of independent particles, without local fields or spin–orbit coupling. The free electrons' damping isn't calculated, but taken as 0.1 eV. The transitions between bands are smeared by 0.1 eV, and their lifetimes, which would smooth peaks and dips, are left out.", "A reflectance is a flat surface's at normal incidence, and the colour is that of its mirror reflection in daylight. They and ε are means over polarisations. The film is free-standing and has that mean ε, and the sunlight is AM1.5G. The sphere is far smaller than the wavelength, and a value for a range is a mean over photon energy.", "r²SCAN puts the filled d bands of Ag too high, so any transitions from them begin too low, in a true metal by some tenths of an eV.", "The lowest plasmon is taken as the first energy at which ε₁ rises through zero with an ε₂ under 2, or under 5 if that zero is sharp. The strongest peak of energy loss can lie far higher. Over 8 eV ε₁ often grazes zero, so the plasmon can be many eV wide, and another zero could have counted. Its energy hasn't been tested against measurement."], "structure": {"cell": {"a": 7.609, "b": 4.824, "c": 7.571}, "sites": [["Ag", "4c", 0.0912, 0.25, 0], ["Zn", "4c", 0.4046, 0.25, 0.1539], ["Sb", "4c", 0.2847, 0.25, 0.478]], "relaxed_in": "r²SCAN", "starting_structure": "a calculated one from the Alexandria database"}, "values": {"unscreened_plasma_energy_of_free_electrons_eV": 1.82, "least_unscreened_plasma_energy_over_polarisations_eV": 1.58, "polarisation_of_plasmon_and_onset": "along a", "lowest_plasmon_eV": 12.5, "interband_onset_eV": null, "reflectance_percent": {"450 nm": 54, "550 nm": 53, "633 nm": 54, "650 nm": 53}, "permittivity_at_633_nm": {"ε1": 20, "ε2": 29}, "interband_ε2": {"0.5 eV": 5.7, "0.75 eV": 9.4, "1 eV": 9.1, "1.25 eV": 9.3, "1.5 eV": 12, "2 eV": 29, "3 eV": 22, "5 eV": 6.2}, "colour_CIELAB": {"L*": 78, "a*": 0, "b*": -1, "C*": 1}, "sunlight_absorbed_by_an_opaque_piece_percent": 51, "daylight_through_a_10_nm_film_percent": 16, "width_of_hyperbolic_range_eV": 0.0, "absorption_of_a_small_sphere_in_water_um2_per_um3": {"400 to 700 nm": 8.4, "700 to 1350 nm": 1.9}, "mean_interband_ε2_from_800_to_2500_nm": 9.4}, "ground_state": {"method": "r²SCAN", "program": "dft", "energy_above_hull_meV_per_atom": 76, "magnetic_order": "none"}, "notes_on_the_results": {"notes": ["The free electrons' plasma energy is 1.82 eV (1.9 along a, 1.9 along b and 1.6 along c). The plasmon is given for light polarised along a, where the crystal conducts best. That polarisation's ε₁ first rises through zero at 0.37 eV, but with an ε₂ of 9.4 that is too damped to count as a plasmon. The lowest zero that is sharp, or has little loss, is the plasmon at 12.50 eV.", "Up to 8 eV, the mean ε₂ of the transitions between bands has a local peak of 28 at 2.0 eV. For light polarised along a, the ε₂ of the transitions between bands is already over 1 at 0.3 eV, the lowest energy that is looked at, so no onset is given. A clear window, in which it stays under 1 just above the plasmon, is looked for only where the plasmon lies under 5 eV.", "At 633 nm, by axis, ε is 19 + 29i along a, 23 + 41i along b and 18 + 15i along c. Depending on the polarisation, it reflects 55% along a, 61% along b and 46% along c, a contrast of 15 points.", "The absorption of a small sphere of it in water has no strong, clear peak between 0.5 and 5 eV, but rises to 81 μm² per μm³ by 5 eV. The sphere's plasmon needs ε₁ near −3.5 and a small ε₂.", "From 2.35 eV to 3.93 eV, ε₁ is negative for one polarisation and positive for another, and that is the widest of several such stretches. But to count as hyperbolic it has to be larger in size than ε₂ in both, and no such range is 0.05 eV wide. Within that stretch it comes nearest at 3.01 eV, where ε is 0.38 + 24i along a, −5.8 + 21i along b and 5.6 + 20i along c."]}, "run_times": {"this_property": ["r²SCAN single point with independent-particle optics (6 atoms, 500 k-points, 87 bands, k·p interpolation between the k-points): 78 s on 4 vCPUs (AMD EPYC)."]}}